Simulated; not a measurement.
{"formula": "ScZrNiIr", "space_group": "F-43m", "property": "magnetic ground state among collinear orders", "method": {"name": "r²SCAN", "program": "dft", "known_error": "On metals of V to Ni other than oxides and halides in our tests, it told rightly whether a magnet has a net moment or is an antiferromagnet in 82 of 96, made strong magnets' net moments 14% too large on average, and gave moments to 13 of 22 that have no magnetic order. Its competing phases and elements may have used any of our builds. Put on one zero, their energies agreed within 0.13 meV per atom in nine of ten, but about one magnetic run in fifty ended in another state."}, "notes": ["The moments are spins alone, and a site's is that within a sphere whose radius is about 0.4 of its atom's shortest bond.", "The values with spin–orbit coupling rest on a further run, with no atom moved and the spins started along c. All the others leave it out.", "Plain r²SCAN's moments in the antiferromagnetic metals that we tested were about right where the measured ones are large, but 1 to 2 μB too high where those are about 2 μB or less. Plain r²SCAN also gives moments, small or large, to many metals that have no magnetic order."], "caution": "Some of these results are doubtful; see the notes after them.", "structure": {"cell": {"a": 6.444}, "sites": [["Sc", "4a", 0, 0, 0], ["Zr", "4b", 0.5, 0.5, 0.5], ["Ni", "4c", 0.25, 0.25, 0.25], ["Ir", "4d", 0.75, 0.75, 0.75]], "relaxed_in": "r²SCAN", "starting_structure": "a calculated one from the Alexandria database"}, "values": {"magnetic_order": "antiferromagnetic", "kind_of_order_is_decided_in_this_method": true, "net_moment_μB_per_formula_unit": 0.0, "site_moments_μB": {"Ni": [0.45, -0.45]}, "with_spin_orbit": {"sizes_of_spin_moments_μB": {"Ni": 0.47}}, "without_it_on_the_same_k_points": {"sizes_of_spin_moments_μB": {"Ni": 0.46}}, "list_of_orders": [{"order": "the ground state's order (spins opposed in half of the Ni–Ni pairs at 4.56 Å)", "energy_meV_per_magnetic_atom": -8.8}, {"order": "no moments", "energy_meV_per_magnetic_atom": 0}]}, "ground_state": {"method": "r²SCAN", "program": "dft", "energy_above_hull_meV_per_atom": 41}, "notes_on_the_results": {"notes": ["By their coarse meshes of k-points, the list's energies can be several meV off.", "Spins are opposed in half of the Ni–Ni pairs at 4.56 Å and in all at 6.44 Å. The spins form alternating (111) layers, 3.7 Å apart. Only some starts reach its moments, and DFT often gives such a metal moments that the real one lacks, so this one's may not be real.", "This is the lowest state found from six collinear starts. The list's distances and energies, per Ni, are from rougher runs with fewer k-points, on the structure relaxed from parallel spins. With the full k-points, and relaxed only where that promised a gain, this state lies 5.9 meV per Ni below the state without moments. Relaxing this order promised next to no gain, so its structure is the one to which the parallel start relaxed."]}}